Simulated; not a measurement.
{"formula": "Cu2HfTe3", "space_group": "C2/m", "property": "point defect", "of": {"defect": "Cu vacancy", "site": ["Cu", "4i", 0.2859, 0, 0.5752]}, "method": {"name": "HSE06 supercell at one k-point, with the atoms held where r²SCAN left them after a search in PBEsol, and corrected for its size", "program": "VASP 6.6.1, with our DFT code for the band gap and the permittivities, and pydefect 0.10.1 for the correction", "known_error": "This sort of defect wasn't checked systematically, but donors' levels deeper than 0.1 eV were 0.3 eV from measured ones on average, and anion vacancies' 0.5 eV."}, "notes": ["Charges from +1 to −1 were calculated, in a supercell of 48 atoms whose images lie 11.0 Å apart. There, at one mean-value k-point, away from Γ, VASP relaxed eight defect structures with PBEsol, and then, with r²SCAN, the best at each charge that the defect held. A relaxation stops, often at its first step in the second functional, once it is predicted to gain under 4 meV more in the first or 8 meV in the second, and that gain is counted. One that runs out of steps may have up to 50 meV left. The size correction (after Kumagai and Oba) uses a static permittivity of 11 to 22 by axis, from our DFT code's perturbation theory with r²SCAN. That functional gives this crystal a direct gap of only 0.42 eV, so the permittivity is a rough one, from a coarse k-mesh that avoids the points of high symmetry. Of two sites it is on the one that is lowest at a charge of −1, by 0.63 eV in PBEsol. Its other charges were started only there, and on another site its levels may differ.", "A shallow level's depth isn't the hybrid's own, since the model takes its mass and permittivity from the study in r²SCAN.", "The remaining notes are on the crystal's structure and ground state.", "The ground state's two gaps alone don't show whether spin–orbit coupling has inverted the bands.", "r²SCAN puts Cu's and Ag's filled d levels too high, so such a compound's gap is typically 0.6 to 1.1 eV too narrow, and can close."], "caution": "Some of these results are doubtful; see the notes after them.", "structure": {"cell": {"a": 20.421, "b": 4.079, "c": 7.314, "beta": 98.89}, "sites": [["Cu", "4i", 0.0487, 0, 0.1492], ["Cu", "4i", 0.2859, 0, 0.5752], ["Hf", "4i", 0.3535, 0, 0.9469], ["Te", "4i", 0.0807, 0, 0.8226], ["Te", "4i", 0.2496, 0, 0.2176], ["Te", "4i", 0.4152, 0, 0.6389]], "relaxed_in": "r²SCAN", "starting_structure": "a measured one from the Crystallography Open Database"}, "values": {"host_band_gap_eV": 0.55, "stable_charges": [0, -1], "transition_levels": [{"charges": "0/-1", "above_valence_band_eV": 0.02, "below_conduction_band_eV": 0.53, "kind": "shallow acceptor"}]}, "ground_state": {"method": "r²SCAN", "program": "our DFT code", "energy_above_hull_meV_per_atom": 0, "magnetic_order": "none"}, "notes_on_the_results": {"notes": ["VASP then ran HSE06 on two of the defect's structures and on the perfect cell, with the atoms held. Those are the states that were stable in r²SCAN or might become so, and the hybrid hasn't tested any other charge. The valence-band top is the perfect cell's highest level, moved by r²SCAN's step from its k-point to the true top, and the gap of 0.5 eV is HSE06's by our DFT code. These values leave out spin–orbit coupling, which narrows the ground state's gap by 0.10 eV.", "As the Fermi level rises through the gap, the defect's charge goes from 0 to −1. (0/−1) is shallow: no deeper state of its hole was found, and a hydrogen-like model with a calculated band mass of 0.32 free-electron masses binds it by roughly 0.019 eV. No positive state was found to be stable in the gap.", "Counting from the valence-band top, the study from r²SCAN's energies, in the same gap, has (0/−1) shallow, about 0.019 eV from the valence-band top by a hydrogen-like model.", "At a charge of −1, its 4 nearest Te (at first 2.61 to 2.71 Å away) move about 0.05 Å inwards, its 2 nearest Cu (at first 2.65 Å away) move by under 0.05 Å on average, and its nearest Hf (at first 2.85 Å away) moves about 0.05 Å inwards.", "In HSE06 some of the charge is in a band at a charge of 0, so that state is left out.", "These further numbers aren't settled. A state at a charge of 0 isn't counted, since some of the charge is in a band. If it is counted, then by HSE06's own states, at 0 and −1, (0/−1) lies 0.11 eV inside the valence band. The energy of so spread a hole depends on the cell. At its one k-point, the perfect crystal's highest filled level lies 0.38 eV below the valence-band top, and the hole gains up to 0.11 eV by exchange with itself."]}, "run_times": {"this_property": ["Our DFT code, r²SCAN single point (12 atoms, 36 k-points): 8 s on 4 vCPUs (AMD EPYC 9R45).", "Our DFT code, HSE06 single point with band energies, 3 runs (12 atoms, 64 k-points): from 3.5 min (bands at 3 k-points) to 6.2 min (bands at 10 k-points) on 16 vCPUs (AMD EPYC), summing to 15 min.", "Our DFT code, HSE06 single point (12 atoms, 64 k-points): 3.0 min on 16 vCPUs (AMD EPYC).", "Our DFT code, r²SCAN single point with band energies (12 atoms, 80 k-points, bands at 4 k-points): 13 s on 4 vCPUs (Intel Xeon 6975P-C).", "Our DFT code, r²SCAN DFPT permittivity and Born charges with their ground state (12 atoms, 36 k-points): 3.2 min on 16 vCPUs (AMD EPYC).", "Our DFT code, r²SCAN DFPT Γ-point phonons with their ground state (12 atoms, 36 k-points): 29 min on 16 vCPUs (Intel Xeon).", "pydefect, finite-size charge corrections, 8 runs: 2 to 3 s each on 4 vCPUs (AMD EPYC), summing to 22 s.", "Its runs, timed or not, include those on the perfect crystal, and the semilocal search for the defect's structures."]}}